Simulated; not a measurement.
{"formula": "Tl2CaSnO6", "space_group": "R3", "property": "Mössbauer parameters", "of": {"nucleus": "119Sn"}, "method": {"name": "r²SCAN", "program": "dft", "known_error": "In our tests its isomer shifts missed 27 measured ones by 0.12 mm/s on average, and its splittings were typically a quarter off, and too large for tin(II)."}, "notes": ["The parameters are for atoms at rest. Velocities are for the γ ray of 23.87 keV. The splitting has the sign of eQVzz, for the excited level's tabulated quadrupole moment Q of −132 mb (Stone, IAEA, INDC(NDS)-0833, 2021).", "The isomer shift is against CaSnO₃ or SnO₂, from the density at the nucleus by a straight line that is fitted to the measured shifts of 27 sites. How well it ranks similar crystals hasn't been tested.", "Spin–orbit coupling is left out, which can move the gradients at and beside Tl and Sn. In our tests it moved some heavy elements' by next to nothing, and Bi's in Bi₂Se₃ by over half.", "The remaining notes are on the crystal's structure and ground state.", "The gap of an oxide of Zn, Cd, In or tetravalent Sn in r²SCAN is often half the real one."], "structure": {"cell": {"a": 5.665, "c": 14.91}, "sites": [["Tl", "3a", 0, 0, 0], ["Tl", "3a", 0, 0, 0.4964], ["Ca", "3a", 0, 0, 0.2195], ["Sn", "3a", 0, 0, 0.7118], ["O", "9b", 0.0358, 0.3355, 0.7791], ["O", "9b", 0.0542, 0.6687, 0.2866]], "relaxed_in": "r²SCAN", "starting_structure": "a calculated one from the Alexandria database"}, "values": {"sites": {"Sn": {"isomer_shift_mm_per_s": 0.19, "quadrupole_splitting_mm_per_s": -0.09, "Vzz_1e21_V_per_m2": 1.09, "asymmetry": 0, "Vzz_axis": "along c"}}}, "ground_state": {"method": "r²SCAN", "program": "dft", "energy_above_hull_meV_per_atom": 26, "magnetic_order": "none"}, "notes_on_the_results": {"notes": ["By Löwdin's projections, Sn's valence shell holds 0.82 s and 1.46 p electrons, of which the p orbital along the axis of Vzz holds 0.49 electrons, and the two across it 0.49 each on average. These counts move charge from anions to cations, so they compare only between sites with like neighbours, and to about 0.03 electron. In our tests an imbalance of under 0.2 electron followed the gradient poorly. In a few test crystals an s electron was worth about +3.6 mm/s of shift, and a p electron −0.4."]}, "run_times": {"this_property": ["r²SCAN single point with electric field gradients (10 atoms, 320 k-points): 13 s on 4 vCPUs (Intel Xeon).", "r²SCAN single point (10 atoms, 320 k-points): 19 s on 4 vCPUs (Intel Xeon).", "Together these used 2.1 vCPU-minutes."]}}